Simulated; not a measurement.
{"material": "amorphous Zr₆₅Ba₁₉Ti₁₆ oxide", "family": "amorphous high-κ oxides", "design": {"base": "Zr", "second": "Ti", "second_percent": 16, "third": "Ba", "third_percent": 19, "fourth": null, "fourth_percent": 0, "nitrogen": 0}, "nominal_atomic_percent": {"Ba": 6.76, "O": 64.41, "Ti": 5.69, "Zr": 23.13}, "method": "One cell of this glass, which learned potentials quenched from the melt and DFT then relaxed. One cell's values scatter about the glass's. Springs kept the hot anions from pairing. So fast a quench leaves more disorder than a real glass has, and the composition may really crystallise or unmix. VASP then calculated the cells in r²SCAN+rVV10 at one k-point, without spin. A cell counts as relaxed if no force is over 0.15 eV/Å. A learned potential proposes how the ions follow a strain or a field, and directions in which it slides are pinned. That can leave one cell's modulus a fifth too high. The moduli are Voigt's averages, an upper bound. Neighbours are counted within 1.32 times the cation's usual distance to its three nearest anions, and their means are over the cations. The mean bond length averages each kind of bond's median. The formation energy is from the elements' crystals and molecules, whose runs had their own cutoff and k-meshes, with no correction. The electrons' responses are plain r²SCAN's. The spectrum is of independent electrons on a finer mesh, with the empty bands raised by HSE06's shift. Tauc's line is fitted where α is 30,000 to 200,000 per cm, and no gap is given where it ends well below the cells' lowest transitions. The index is at 633 nm, from ε∞ in a finite field, with that spectrum's dispersion.", "check_against_measurements": {"summary": "Against measurements on dense films and bulk glasses of oxides and oxynitrides, this method's mean error, and its root-mean-square error in a change, were: density 1% low and 5% (45 cases); Young's modulus 18% low and 21% (29 cases); index 1% high and 3% (34 cases); dielectric constant κ 3% low and 37% (76 cases); Tauc gap 13% low and 23% (31 cases, and 1 with no value). Over amorphous materials of all sorts, they were 1% high and 2% for 50 bond lengths, and 1% high and 13% for 53 coordination numbers. No formation energy or thermal conductivity was compared.", "properties": {"density": {"bar": "met", "least_change_taken_as_resolved": "12%"}, "Young's modulus": {"bar": "missed, with an error in a change of 21% (23% among films), against a bar of 11% and 64% for predicting no change", "least_change_taken_as_resolved": "26%"}, "refractive index": {"bar": "missed, with an error in a change of 4.1% among films, against a bar of 3.5% and 19% for predicting no change", "least_change_taken_as_resolved": "7%"}, "dielectric constant κ": {"bar": "missed, with an error in a change of 37% (45% among films), against a bar of 15% and 90% for predicting no change", "least_change_taken_as_resolved": "57%"}, "Tauc gap": {"bar": "missed, with an error in a change of 23%, against a bar of 9% and 39% for predicting no change", "least_change_taken_as_resolved": "26%"}, "mean bond length": {"bar": "missed, with an error in a change of 2.7% among films, against a bar of 2% and 22% for predicting no change", "least_change_taken_as_resolved": "4%"}, "mean coordination number": {"bar": "missed, with an error in a change of 13% (15% among films), against a bar of 10% and 69% for predicting no change", "least_change_taken_as_resolved": "17%"}}}, "known_limit": "In the comparison with measurements, five of nine films with much La or Zr had a calculated κ of 1.6 to 1.8 times the measured one, though two of LaLuO₃ had a third too little. So a rise in κ that comes from adding either may not be real.", "atoms_in_the_cell": {"Ba": 7, "O": 63, "Ti": 5, "Zr": 23}, "density_g_per_cm3": 5.239, "youngs_modulus_gpa": 112.07, "mean_coordination": 6.857, "mean_bond_length_angstrom": 2.279, "formation_energy_ev_per_atom": -3.578, "static_dielectric_constant": 21.657, "refractive_index": 2.114, "tauc_gap_ev": 4.732, "bulk_modulus_gpa": 95.169, "shear_modulus_gpa": 42.98, "electronic_dielectric_constant": 4.312, "hse06_gap_between_levels_at_gamma_ev": 4.853, "failures": [], "structure_from_the_learned_potential": {"cubic_cell_side_angstrom": 11.134, "positions_angstrom": {"Ba": [[8.845, 6.505, 4.263], [2.305, 9.885, 6.236], [4.841, 8.629, 10.35], [6.135, 1.076, 7.354], [8.766, 10.701, 0.72], [0.732, 7.809, 1.271], [5.017, 4.505, 5.178]], "O": [[0.576, 10.641, 9.947], [1.232, 6.787, 9.97], [9.314, 4.081, 9.035], [2.551, 9.369, 3.341], [9.029, 1.181, 2.805], [11.024, 9.892, 7.55], [2.253, 3.159, 6.138], [3.999, 3.682, 0.558], [2.574, 9.683, 0.46], [5.159, 10.144, 3.417], [10.015, 8.646, 10.408], [7.365, 3.297, 6.011], [1.434, 7.557, 7.349], [7.04, 6.089, 6.178], [2.006, 5.201, 1.373], [0.24, 2.439, 7.713], [1.619, 3.506, 9.916], [6.29, 3.087, 11.119], [5.872, 0.644, 1.468], [10.84, 5.768, 2.66], [8.113, 5.942, 1.782], [3.871, 4.711, 8.037], [3.025, 6.556, 3.359], [1.35, 0.61, 4.649], [4.431, 10.984, 9.644], [6.78, 9.604, 6.586], [9.94, 2.064, 5.181], [2.823, 1.148, 0.132], [2.492, 9.188, 9.006], [3.831, 6.052, 10.328], [0.676, 3.257, 3.999], [4.466, 7.492, 7.91], [0.817, 5.573, 5.334], [5.966, 5.527, 0.405], [7.053, 8.165, 3.033], [8.579, 3.5, 0.695], [6.862, 0.574, 4.536], [4.3, 2.579, 9.242], [6.782, 3.48, 8.626], [0.151, 10.568, 2.258], [8.784, 9.595, 4.823], [9.767, 4.886, 6.42], [4.433, 1.69, 5.157], [1.204, 1.789, 2.056], [9.858, 5.994, 11.088], [3.58, 1.029, 2.785], [8.587, 3.976, 3.187], [5.665, 5.463, 2.847], [1.157, 4.989, 7.947], [7.325, 8.099, 0.145], [6.913, 0.92, 9.964], [8.087, 8.387, 8.22], [8.974, 0.318, 7.536], [6.232, 2.716, 3.182], [10.115, 7.757, 6.153], [9.676, 1.344, 10.095], [5.241, 8.088, 5.171], [11.113, 3.889, 0.554], [4.744, 7.611, 1.564], [10.202, 6.623, 8.55], [3.163, 3.874, 3.297], [6.983, 6.13, 8.816], [2.19, 0.86, 8.312]], "Ti": [[11.123, 6.471, 6.825], [9.782, 4.793, 1.421], [6.72, 7.103, 1.59], [5.386, 0.922, 3.218], [2.52, 10.904, 9.842]], "Zr": [[8.616, 7.255, 9.855], [7.966, 4.671, 7.452], [2.013, 3.124, 0.725], [6.885, 4.081, 1.792], [2.139, 10.919, 1.931], [5.065, 1.369, 10.862], [8.093, 2.618, 10.062], [11.103, 4.926, 9.727], [6.794, 9.632, 4.549], [4.021, 5.571, 1.503], [10.915, 1.183, 3.413], [8.089, 2.334, 4.295], [2.486, 2.95, 8.166], [0.509, 8.649, 9.104], [10.726, 0.712, 8.528], [6.292, 7.619, 7.194], [5.176, 4.45, 9.806], [2.694, 2.13, 4.323], [2.794, 6.378, 8.562], [0.097, 3.498, 5.987], [4.183, 8.282, 3.426], [9.062, 9.579, 6.795], [1.502, 5.123, 3.483]]}}, "structure_relaxed_by_dft": {"cubic_cell_side_angstrom": 11.093, "positions_angstrom": {"Ba": [[8.804, 6.509, 4.25], [2.318, 9.81, 6.215], [4.841, 8.609, 10.297], [6.133, 1.08, 7.327], [8.659, 10.655, 0.683], [0.651, 7.805, 1.268], [4.961, 4.517, 5.136]], "O": [[0.573, 10.562, 9.935], [1.216, 6.756, 9.938], [9.284, 4.09, 9.006], [2.545, 9.274, 3.308], [8.98, 1.182, 2.766], [10.985, 9.854, 7.516], [2.273, 3.139, 6.097], [4.017, 3.654, 0.585], [2.596, 9.643, 0.442], [5.099, 10.131, 3.49], [9.941, 8.593, 10.37], [7.323, 3.304, 5.951], [1.423, 7.527, 7.318], [7.018, 6.067, 6.147], [1.99, 5.267, 1.347], [0.235, 2.463, 7.701], [1.673, 3.553, 9.914], [6.283, 3.106, 11.028], [5.817, 0.647, 1.473], [10.799, 5.8, 2.675], [8.1, 5.957, 1.757], [3.879, 4.725, 7.948], [3.095, 6.467, 3.451], [1.342, 0.588, 4.66], [4.41, 10.966, 9.587], [6.752, 9.597, 6.589], [9.899, 2.047, 5.157], [2.805, 1.159, 0.131], [2.483, 9.138, 8.97], [3.836, 6.025, 10.278], [0.671, 3.256, 3.975], [4.415, 7.502, 7.882], [0.824, 5.567, 5.314], [5.973, 5.531, 0.383], [6.949, 8.151, 3.038], [8.559, 3.503, 0.665], [6.863, 0.588, 4.532], [4.308, 2.599, 9.175], [6.792, 3.401, 8.541], [0.132, 10.482, 2.264], [8.759, 9.559, 4.815], [9.73, 4.872, 6.372], [4.445, 1.718, 5.051], [1.213, 1.74, 2.089], [9.847, 5.951, 11.076], [3.552, 0.998, 2.766], [8.601, 3.985, 3.135], [5.678, 5.474, 2.819], [1.145, 4.958, 7.903], [7.29, 8.079, 0.148], [6.904, 0.898, 9.961], [8.014, 8.294, 8.208], [8.94, 0.32, 7.545], [6.227, 2.726, 3.147], [10.047, 7.725, 6.166], [9.689, 1.351, 10.068], [5.231, 8.05, 5.206], [0.007, 3.838, 0.623], [4.697, 7.59, 1.539], [10.158, 6.583, 8.531], [3.112, 3.82, 3.156], [6.847, 6.028, 8.801], [2.129, 0.859, 8.301]], "Ti": [[11.071, 6.436, 6.807], [9.756, 4.751, 1.472], [6.678, 7.072, 1.585], [5.345, 0.939, 3.255], [2.515, 10.853, 9.821]], "Zr": [[8.578, 7.184, 9.853], [7.93, 4.647, 7.397], [2.024, 3.106, 0.774], [6.866, 4.078, 1.752], [2.13, 10.836, 1.939], [5.04, 1.399, 10.828], [8.097, 2.601, 10.006], [11.086, 4.896, 9.722], [6.769, 9.616, 4.556], [3.997, 5.542, 1.465], [10.854, 1.136, 3.401], [8.06, 2.335, 4.262], [2.487, 2.96, 8.145], [0.499, 8.603, 9.066], [10.732, 0.703, 8.5], [6.231, 7.593, 7.15], [5.24, 4.493, 9.703], [2.645, 2.117, 4.264], [2.785, 6.363, 8.531], [0.108, 3.492, 5.969], [4.204, 8.209, 3.424], [9.009, 9.534, 6.801], [1.497, 5.124, 3.461]]}}, "run_times": ["melt and quench on the learned potential PET-MAD-S 1.6 (with VASP's single points, to correct its pressure), 6 runs (98 to 101 atoms): 4,266 to 8,882 s each on 4 vCPUs (AMD EPYC, Intel Xeon).", "r²SCAN+rVV10 relaxation in VASP, 6 runs (98 to 101 atoms): 457 to 6,138 s each on 16 vCPUs (AMD EPYC, Intel Xeon).", "r²SCAN response to a field in VASP, 4 runs (98 to 101 atoms): 1,300 to 2,764 s each on 16 vCPUs (AMD EPYC, Intel Xeon).", "r²SCAN+rVV10 force constants in VASP, 4 runs (98 to 101 atoms): 500 to 1,141 s each on 16 vCPUs (AMD EPYC, Intel Xeon).", "r²SCAN+rVV10 elastic constants in VASP, 6 runs (98 to 101 atoms): 917 to 1,548 s each on 16 vCPUs (AMD EPYC, Intel Xeon).", "HSE06 levels in VASP, 4 runs (98 to 101 atoms): 296 to 317 s each on 16 vCPUs (AMD EPYC, Intel Xeon).", "r²SCAN optical spectrum in VASP, 4 runs (98 to 101 atoms): 780 to 1,353 s each on 16 vCPUs (AMD EPYC)."]}